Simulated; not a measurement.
{"formula": "GdCoC", "space_group": "P4_2/mmc", "property": "orbital make-up of the electronic states", "method": {"name": "r²SCAN, with Löwdin's projections of the states", "program": "our DFT code", "known_error": "In our tests on 61 crystals, our DFT code and VASP agreed within 0.05 eV on a centre and 1 point on a share nine times in ten, but another choice of orbitals often changes a share by 10 to 60% of itself, and typically moves a centre by 0.1 eV, or by 0.3 for an early metal's d and 0.7 for a metal's p."}, "notes": ["Our DFT code projects the states on free atoms' orbitals, made orthogonal by Löwdin's method, and our own script averages over energy, so counts and shares are approximate.", "A shell's centre is the mean energy of the middle 80% of its filled states, over all its element's atoms, and its marks are the means around their 10% and 90% points. Its count includes its share of the bonds, so a formally empty shell has one too.", "r²SCAN puts Gd's filled 4f states about 3 eV too high, and its empty ones too low.", "Energies are from the Fermi level, and states are counted down to −12 eV, or −17 for Gd 5d and C 2p. A shell may have gaps between its marks, so its centre is a mean and needn't be a level. Weight in a distant band can pull a mark far out, and the centre too.", "Densities of states are of both spins, and are converged to about 5%, except beside narrow peaks and in dips. Those at the Fermi level are averaged over about 0.1 eV, so beside a steep edge they take in its tail.", "The rest of the states lies in shells that aren't named, such as most elements' outer s, or in no orbital, as between the atoms. Most metals' empty p shells aren't projected on, so their neighbours' counts and shares take in part of that weight.", "The d shell of Gd is wide enough to take in part of the neighbours' states, so its weight in the filled states and at the Fermi level can be too high.", "These states are calculated without spin–orbit coupling, which would split Gd 4f.", "The remaining notes are on the crystal's structure and ground state.", "r²SCAN can give a metal moments that are too large, or that the real one lacks, and can choose the wrong order."], "values": {"filled_shells": {"Gd 5d": {"electrons_per_atom": 2.1, "centre_eV": null, "lower_mark_eV": null, "upper_mark_eV": -0.8}, "Gd 4f": {"electrons_per_atom": 7.1, "centre_eV": -4.66, "lower_mark_eV": -4.8, "upper_mark_eV": -4.5}, "Co 3d": {"electrons_per_atom": 7.7, "centre_eV": -2.18, "lower_mark_eV": -4.4, "upper_mark_eV": -0.7}, "C 2p": {"electrons_per_atom": 3.4, "centre_eV": -3.12, "lower_mark_eV": -5.1, "upper_mark_eV": -1.2}}, "states_at_the_fermi_level_per_eV_per_atom": 0.49, "mean_states_per_eV_per_atom_in_ranges_from_the_fermi_level": {"−1.5 to 0 eV": 0.84, "−0.3 to 0 eV": 0.63, "0 to 0.3 eV": 0.31, "0 to 1.5 eV": 0.5}, "shares_at_the_fermi_level_percent": {"Co 3d": 69, "Gd 5d": 17, "C 2p": 6, "Gd 4f": 2, "the rest": 7}, "states_at_the_fermi_level_per_eV_per_atom_of_its_element": {"Gd 5d": 0.25, "Gd 4f": 0.023, "Co 3d": 1.02, "C 2p": 0.087}}, "structure": {"cell": {"a": 3.643, "c": 7.082}, "sites": [["Gd", "2e", 0, 0, 0.25], ["Co", "2b", 0.5, 0.5, 0], ["C", "2c", 0, 0.5, 0]], "relaxed_in": "r²SCAN", "starting_structure": "a calculated one from the Materials Project"}, "ground_state": {"method": "r²SCAN", "program": "our DFT code", "energy_above_hull_meV_per_atom": 0, "magnetic_order": "antiferromagnetic"}, "notes_on_the_results": {"notes": ["Part of Gd 5d lies far down, among the s bands, which pull its lower mark down to −8.6 eV, and can pull its centre too, which comes out at −2.78 eV, so neither is given as a value.", "Within 1.5 eV of the Fermi level the density of states, per eV and atom and averaged over about 0.1 eV, is highest (2.33) at −1.00 eV. It stays above half of that from −1.18 to −0.88 eV. Within 1.5 eV of the Fermi level it is lowest (0.24) at −0.70 eV."]}, "run_times": {"this_property": ["Our DFT code, r²SCAN single point with density of states (12 atoms, 245 k-points, 1,690-point k-mesh for the density of states, spin-polarised): 37 s on 16 vCPUs (AMD EPYC)."]}}